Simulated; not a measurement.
{"formula": "Li7NbO6", "space_group": "R3", "property": "spontaneous polarisation and its reversal", "method": {"name": "r²SCAN, by the Berry phase along a path from a relaxed non-polar structure, at 0 K", "program": "The DFT code, with our own scripts for that structure, the path, the branch and the barrier", "known_error": "No measurement tests this route's polarisation, but those of 22 ferroelectric phases were typically 28% from the measured ones in our tests."}, "notes": ["The polarisation by this route is the change from the reference, a non-polar structure halfway to the reversed crystal, on the one branch that the Berry phase follows over 7 points of a path from there to the crystal, which are interpolated and not relaxed. It is the charge that this route carries, and one that moves other atoms, or turns whole molecules, can give another size or the opposite sign.", "The reference was relaxed with its symmetry held, and is given with its own axes, origin and order of sites.", "The shifts of the crystal's sites run from the reference to the crystal, and are measured from the mean of the O atoms.", "The reference is the top of the path. Another route could be easier.", "The ideal field comes from the path's steepest slope of the energy against the polarisation, with the whole crystal turning over at once. Real crystals switch at far lower fields, by moving the walls between domains, if they don't break down first.", "Of two far references that were found, DFT was given only the one that a learned potential, PET-OMat, chose after relaxing each itself. No value here is the potential's.", "References were sought only in the crystal's primitive cell. An antipolar order that needs a larger cell wasn't tried, and could lie far lower, even below the crystal.", "The remaining notes are on the crystal's structure and ground state.", "In a wide-gap oxide of Ti, V, Nb, Ta, Mo or W, the gap in r²SCAN is typically 0 to 15% below the measured edge of absorption, by our tests."], "caution": "Some of these results are doubtful; see the notes after them.", "values": {"spontaneous_polarisation_μC_per_cm2": null, "switching_barrier_upper_bound_meV_per_atom": 364, "polar_well_depth_upper_bound_meV_per_atom": 78.0, "ideal_switching_field_upper_bound_MV_per_cm": 216, "polarisation_by_this_route_μC_per_cm2": 61.0, "its_components_along_the_axes_μC_per_cm2": {"c": -61.0}, "quanta_between_branches_μC_per_cm2": {"c": 182}, "shifts_along_the_polarisation_Å": {"Li1": -1.02, "Li2": -0.46, "Li3": 0.47, "Nb": 1.2, "O1": 0.03, "O2": -0.03}, "reference_band_gap_eV": 2.1, "reference_energy_above_the_crystal_meV_per_atom": 364, "reference_structure": {"space_group": "R32", "cell": {"a": 6.209, "c": 11.848}, "sites": [["Li", "3a", 0, 0, 0], ["Li", "9d", 0.6306, 0, 0], ["Li", "9e", 0.4124, 0, 0.5], ["Nb", "3b", 0, 0, 0.5], ["O", "9d", 0.3192, 0, 0], ["O", "9e", 0.7051, 0, 0.5]]}}, "structure": {"cell": {"a": 5.516, "c": 14.576}, "sites": [["Li", "3a", 0, 0, 0], ["Li", "9b", 0.0065, 0.3886, 0.4619], ["Li", "9b", 0.0151, 0.7278, 0.5645], ["Nb", "3a", 0, 0, 0.3477], ["O", "9b", 0.0486, 0.6771, 0.095], ["O", "9b", 0.0549, 0.3531, 0.932]], "relaxed_in": "r²SCAN", "starting_structure": "a calculated one from the Materials Project"}, "ground_state": {"method": "r²SCAN", "program": "dft", "energy_above_hull_meV_per_atom": 39, "magnetic_order": "none"}, "notes_on_the_results": {"notes": ["The polarisation is given as this route's and not as the crystal's, since a path with a barrier of over 300 meV per atom doesn't show that a field could reverse the crystal.", "The path has a gap at every point that was calculated.", "The search went on to far references, which take a large shear, or a shift of over 1.2 Å for some atom or 0.56 Å as a root mean square. Their paths' values are printed only for comparison, since a real crystal may well not switch by so long a route.", "A far one, in space group P-1, lies 78.0 meV per atom above the crystal, which is lower than any near one, and so sets the depth of the polar well. Its unrelaxed path's barrier is 78.0 meV per atom, and it carries 0.2 μC/cm²."]}, "run_times": {"this_property": ["r²SCAN relaxation, 2 runs (14 atoms): 9 s (80 k-points, 2 steps) and 12 s (4×4×4 k-mesh, 10 steps) on 4 vCPUs (AMD EPYC).", "r²SCAN relaxation (14 atoms, 4×4×4 k-mesh, 8 steps): 9 s on 16 vCPUs (AMD EPYC).", "r²SCAN single point (14 atoms, 7×7×7 k-mesh): 17 s on 4 vCPUs (Intel Xeon).", "r²SCAN single point (14 atoms, 7×7×7 k-mesh): 7 s on 16 vCPUs (AMD EPYC).", "r²SCAN single point with band energies, 5 runs (14 atoms, 80 k-points): from 8 s (bands at 18 k-points) to 14 s (bands at 30 k-points) on 4 vCPUs (AMD EPYC), summing to 56 s.", "r²SCAN single point with band energies (14 atoms, 80 k-points, bands at 260 k-points): 7 s on 16 vCPUs (AMD EPYC).", "r²SCAN single point with Berry-phase polarisation, 17 runs (14 atoms): from 8 s (6×6×6 k-mesh) to 19 s (5×5×5 k-mesh) on 4 vCPUs, summing to 4.0 min.", "The learned potential PET-OMat, screening of polarisation-switching paths (14 atoms, 2 paths): 21 s on 4 vCPUs (AMD EPYC).", "Together these used 30 vCPU-minutes."]}}